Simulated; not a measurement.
{"series": "The ions of Ir(NMe2)ₙ, in the gas", "what_changes": "the number of NMe2 ligands, n", "about": "These values are gathered from the members' own records, and the series may have further members that aren't given here. A pair of members is compared in the methods that have both. The methods disagree on it if two put it in opposite orders, each by more than any stated margin, and it's otherwise too close to tell if one is within that margin. Signs are counted likewise. A percentage is null where the mean size is within the margin. Agreement between methods doesn't show that they're right.", "quantities": [{"quantity": "the vertical ionisation energy, in eV", "methods_and_checks": ["Single points in PySCF, in a triple-zeta basis with diffuse functions (quadruple zeta for CCSD(T)), on ωB97X-D3(BJ) structures, with a shared spin–orbit shift and, unless the value is vertical, zero-point energy. A member may never have been made. The check that follows covers only the members that are marked as within it. On 24 measured vertical ionisation energies of transition metals' compounds (d⁰ and d¹⁰ halides and oxides, metallocenes and two carbonyls), ωB97M-V is off by a mean of 0.22 eV (2.3%), which passes the limit of 5% that was set beforehand, as do its trends."], "members": [{"member": "Ir(NMe2)", "ωB97M-V": 7.39, "PBE0-D3(BJ)": 7.3, "r²SCAN-D4": 7.39, "B2GP-PLYP-D3(BJ)": 7.51, "CCSD(T)": 7.54}, {"member": "Ir(NMe2)2", "note": "In ωB97M-V, Ir(NMe2)2⁺ at the neutral's structure is a mixture of spins (⟨S²⟩ is 2.27, against 2.00 for a pure triplet), and no energy is corrected for that.", "ωB97M-V": 7.37, "PBE0-D3(BJ)": 7.15, "r²SCAN-D4": 7.12, "B2GP-PLYP-D3(BJ)": 7.63, "CCSD(T)": 7.48}, {"member": "Ir(NMe2)3", "ωB97M-V": 6.74, "PBE0-D3(BJ)": 6.57, "r²SCAN-D4": 6.49, "B2GP-PLYP-D3(BJ)": 6.66}], "agreement": {"margin": 0.05, "all methods": {"on_each_member's_sign": {"agree": 3, "disagree": 0}, "on_each_pair's_order": {"agree": 2, "disagree": 1}}, "PBE0-D3(BJ) against ωB97M-V": {"on_each_member's_sign": {"agree": 3, "disagree": 0}, "on_each_pair's_order": {"agree": 2, "disagree": 0, "too_close_to_tell": 1}, "mean_difference": -0.16, "mean_absolute_difference_as_percent_of_the_mean_size": 2.2, "mean_absolute_difference_in_changes_between_members_as_percent_of_their_mean_size": 20.0}, "r²SCAN-D4 against ωB97M-V": {"on_each_member's_sign": {"agree": 3, "disagree": 0}, "on_each_pair's_order": {"agree": 2, "disagree": 0, "too_close_to_tell": 1}, "mean_difference": -0.167, "mean_absolute_difference_as_percent_of_the_mean_size": 2.3, "mean_absolute_difference_in_changes_between_members_as_percent_of_their_mean_size": 38.5}, "B2GP-PLYP-D3(BJ) against ωB97M-V": {"on_each_member's_sign": {"agree": 3, "disagree": 0}, "on_each_pair's_order": {"agree": 2, "disagree": 0, "too_close_to_tell": 1}, "mean_difference": 0.1, "mean_absolute_difference_as_percent_of_the_mean_size": 2.1, "mean_absolute_difference_in_changes_between_members_as_percent_of_their_mean_size": 52.3}, "CCSD(T) against ωB97M-V": {"on_each_member's_sign": {"agree": 2, "disagree": 0}, "on_each_pair's_order": {"agree": 0, "disagree": 0, "too_close_to_tell": 1}, "mean_difference": 0.13, "mean_absolute_difference_as_percent_of_the_mean_size": 1.8, "mean_absolute_difference_in_changes_between_members_as_percent_of_their_mean_size": null}}}, {"quantity": "the adiabatic ionisation energy, in eV", "methods_and_checks": ["Single points in PySCF, in a triple-zeta basis with diffuse functions (quadruple zeta for CCSD(T)), on ωB97X-D3(BJ) structures, with a shared spin–orbit shift and, unless the value is vertical, zero-point energy. A member may never have been made. Each ion has the lowest form that any start reached. Other isomers weren't searched for, and may lie lower. The check that follows covers only the members that are marked as within it. On 23 measured adiabatic ionisation energies of transition metals' compounds (small oxides, carbonyls, Cp compounds and three monofluorides), ωB97M-V is off by a mean of 0.22 eV (2.9%), which passes the limit of 5% that was set beforehand, as do its trends."], "members": [{"member": "Ir(NMe2)", "note": "The quartet of Ir(NMe2)⁺ lies too close to its doublet to be sure of its spin. In the reference determinant of CCSD(T), Ir(NMe2)⁺ is a mixture of spins (⟨S²⟩ is 0.97, against 0.75 for a pure doublet), which makes CCSD(T) less sure.", "ωB97M-V": 7.28, "PBE0-D3(BJ)": 7.24, "r²SCAN-D4": 7.22, "B2GP-PLYP-D3(BJ)": 7.16, "CCSD(T)": 7.19}, {"member": "Ir(NMe2)2", "note": "The singlet of Ir(NMe2)2⁺ lies too close to its triplet to be sure of its spin.", "ωB97M-V": 7.13, "PBE0-D3(BJ)": 6.97, "r²SCAN-D4": 6.93, "B2GP-PLYP-D3(BJ)": 7.15, "CCSD(T)": 7.22}, {"member": "Ir(NMe2)3", "ωB97M-V": 6.72, "PBE0-D3(BJ)": 6.57, "r²SCAN-D4": 6.49, "B2GP-PLYP-D3(BJ)": 6.65}], "agreement": {"margin": 0.05, "all methods": {"on_each_member's_sign": {"agree": 3, "disagree": 0}, "on_each_pair's_order": {"agree": 2, "disagree": 0, "too_close_to_tell": 1}}, "PBE0-D3(BJ) against ωB97M-V": {"on_each_member's_sign": {"agree": 3, "disagree": 0}, "on_each_pair's_order": {"agree": 3, "disagree": 0}, "mean_difference": -0.117, "mean_absolute_difference_as_percent_of_the_mean_size": 1.7, "mean_absolute_difference_in_changes_between_members_as_percent_of_their_mean_size": 21.4}, "r²SCAN-D4 against ωB97M-V": {"on_each_member's_sign": {"agree": 3, "disagree": 0}, "on_each_pair's_order": {"agree": 3, "disagree": 0}, "mean_difference": -0.163, "mean_absolute_difference_as_percent_of_the_mean_size": 2.3, "mean_absolute_difference_in_changes_between_members_as_percent_of_their_mean_size": 30.4}, "B2GP-PLYP-D3(BJ) against ωB97M-V": {"on_each_member's_sign": {"agree": 3, "disagree": 0}, "on_each_pair's_order": {"agree": 2, "disagree": 0, "too_close_to_tell": 1}, "mean_difference": -0.0567, "mean_absolute_difference_as_percent_of_the_mean_size": 1.0, "mean_absolute_difference_in_changes_between_members_as_percent_of_their_mean_size": 25.0}, "CCSD(T) against ωB97M-V": {"on_each_member's_sign": {"agree": 2, "disagree": 0}, "on_each_pair's_order": {"agree": 0, "disagree": 0, "too_close_to_tell": 1}, "mean_difference": 0.0, "mean_absolute_difference_as_percent_of_the_mean_size": 1.2, "mean_absolute_difference_in_changes_between_members_as_percent_of_their_mean_size": 120.0}}}, {"quantity": "the adiabatic electron affinity, in eV", "methods_and_checks": ["Single points in PySCF, in a triple-zeta basis with diffuse functions (quadruple zeta for CCSD(T)), on ωB97X-D3(BJ) structures, with a shared spin–orbit shift and, unless the value is vertical, zero-point energy. A member may never have been made. Each ion has the lowest form that any start reached. Other isomers weren't searched for, and may lie lower. The check that follows covers only the members that are marked as within it. On 36 measured adiabatic electron affinities of transition metals' compounds (mostly oxides and carbonyls, with only two halides), ωB97M-V is off by a mean of 0.20 eV (9.8%), which passes the limit of 12% that was set beforehand, as do its trends."], "members": [{"member": "Ir(NMe2)", "note": "In the reference determinant of B2GP-PLYP-D3(BJ), Ir(NMe2)⁻ is a mixture of spins (⟨S²⟩ is 1.08, against 0.75 for a pure doublet), which makes B2GP-PLYP-D3(BJ) less sure.", "ωB97M-V": 0.82, "PBE0-D3(BJ)": 0.84, "r²SCAN-D4": 0.89, "B2GP-PLYP-D3(BJ)": 0.75, "CCSD(T)": 1.03}, {"member": "Ir(NMe2)2", "ωB97M-V": 1.04, "PBE0-D3(BJ)": 1.0, "r²SCAN-D4": 0.96, "B2GP-PLYP-D3(BJ)": 1.12, "CCSD(T)": 1.22}, {"member": "Ir(NMe2)3", "ωB97M-V": 0.06, "PBE0-D3(BJ)": -0.09, "r²SCAN-D4": -0.09, "B2GP-PLYP-D3(BJ)": -0.22}], "agreement": {"margin": 0.05, "all methods": {"on_each_member's_sign": {"agree": 2, "disagree": 1}, "on_each_pair's_order": {"agree": 3, "disagree": 0}}, "PBE0-D3(BJ) against ωB97M-V": {"on_each_member's_sign": {"agree": 2, "disagree": 1}, "on_each_pair's_order": {"agree": 3, "disagree": 0}, "mean_difference": -0.0567, "mean_absolute_difference_as_percent_of_the_mean_size": 10.9, "mean_absolute_difference_in_changes_between_members_as_percent_of_their_mean_size": 17.3}, "r²SCAN-D4 against ωB97M-V": {"on_each_member's_sign": {"agree": 2, "disagree": 1}, "on_each_pair's_order": {"agree": 3, "disagree": 0}, "mean_difference": -0.0533, "mean_absolute_difference_as_percent_of_the_mean_size": 15.6, "mean_absolute_difference_in_changes_between_members_as_percent_of_their_mean_size": 22.4}, "B2GP-PLYP-D3(BJ) against ωB97M-V": {"on_each_member's_sign": {"agree": 2, "disagree": 1}, "on_each_pair's_order": {"agree": 3, "disagree": 0}, "mean_difference": -0.09, "mean_absolute_difference_as_percent_of_the_mean_size": 22.4, "mean_absolute_difference_in_changes_between_members_as_percent_of_their_mean_size": 36.7}, "CCSD(T) against ωB97M-V": {"on_each_member's_sign": {"agree": 2, "disagree": 0}, "on_each_pair's_order": {"agree": 1, "disagree": 0}, "mean_difference": 0.195, "mean_absolute_difference_as_percent_of_the_mean_size": 21.0, "mean_absolute_difference_in_changes_between_members_as_percent_of_their_mean_size": 13.6}}}, {"quantity": "the peak of the total cross section for ionisation by electrons, in Å²", "methods_and_checks": ["The binary-encounter-Bethe (BEB) model, on PySCF's Hartree–Fock orbitals with its threshold moved to DFT's ionisation energy, or on G₀W₀'s levels from ωB97X-D3(BJ). Both have core potentials beyond Ne. On 1 measured peak cross section of a transition metal's compound, BEB on Hartree–Fock's levels is off by 0.30 Å² (2.0%), but that is too few to judge."], "members": [{"member": "Ir(NMe2)", "BEB on Hartree–Fock's levels": 14.4, "BEB on G₀W₀'s levels": 17.3}, {"member": "Ir(NMe2)2", "BEB on Hartree–Fock's levels": 21.9, "BEB on G₀W₀'s levels": 26.1}, {"member": "Ir(NMe2)3", "BEB on Hartree–Fock's levels": 30.1, "BEB on G₀W₀'s levels": 36.1}], "agreement": {"BEB on G₀W₀'s levels against BEB on Hartree–Fock's levels": {"on_each_member's_sign": {"agree": 3, "disagree": 0}, "on_each_pair's_order": {"agree": 3, "disagree": 0}, "mean_difference": 4.37, "mean_absolute_difference_as_percent_of_the_mean_size": 19.7, "mean_absolute_difference_in_changes_between_members_as_percent_of_their_mean_size": 19.7}}}, {"quantity": "the mean static electronic polarisability, in Å³", "methods_and_checks": ["ωB97M-V without its VV10 term, in PySCF, with all electrons in x2c-TZVPPall and diffuse functions. The polarisability is the electronic part alone, from the dipole in small static fields. The check that follows covers only the members that are marked as within it. On 16 measured polarisabilities (of hydrides, halides, three metallocenes and OsO4), ωB97M-V is off by a mean of 0.31 Å³ (3.6%), which passes the limit of 6% that was set beforehand, as do its trends."], "members": [{"member": "Ir(NMe2)", "ωB97M-V": 13.1}, {"member": "Ir(NMe2)2", "ωB97M-V": 19.1}, {"member": "Ir(NMe2)3", "ωB97M-V": 23.4}]}]}